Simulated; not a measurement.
{"formula": "In2Se3", "space_group": "R-3c", "property": "relaxed structure and formation energy", "method": {"name": "r²SCAN+rVV10", "program": "dft"}, "notes": ["A learned potential took the relaxation's first steps, and DFT finished it. No distortion of lower symmetry was looked for, except any that an order of spins or orbitals brings, so the crystal may be unstable against one.", "The hull is built from a list of measured and predicted phases of these elements, in the same method. Most of those were relaxed by a learned potential and then loosely by DFT, which in a few left the potential's cell as it was.", "The formation energy is relative to fcc In and trigonal Se."], "caution": "Some of these results are doubtful; see the notes after them.", "values": {"formation_energy_eV_per_atom": -0.651, "energy_above_hull_meV_per_atom": 23, "cohesive_energy_eV_per_atom": 3.33, "band_gap_eV": 0.0, "states_at_fermi_level_per_eV_per_atom": 0.006, "unenhanced_sommerfeld_coefficient_mJ_per_K2_per_mol_of_atoms": 0.014, "density_g_per_cm3": 6.08, "volume_Å3_per_atom": 25.5, "magnetic_order": "none", "dimensions_of_bonding": 3, "is_polar": false, "nearest_neighbours_Å": {"In–Se": 2.69}, "neighbours": {"In": "6 Se (3 at 2.69 and 3 at 2.83 Å) [InSe₆ octahedron, angles 78 to 103°]", "Se": "4 In (2 at 2.69 and 2 at 2.83 Å)"}, "shortest_distances_of_other_pairs_Å": {"In–In": 3.88}, "lowest_mixture_of_other_formulas": [{"formula": "In11Se16", "space_group": "P-4m2", "share_of_atoms": 0.982, "formation_energy_eV_per_atom": -0.661, "structure_is_by_analogy": true}, {"formula": "Se", "share_of_atoms": 0.018}], "energy_above_that_mixture_meV_per_atom": -2}, "measured": ["Measured on In2Se3 (phase not stated): band gap 1.36 eV.", "Measured on In2Se3 (phase not stated): band gap 1.3 eV (indirect, bulk).", "Measured on In2Se3 (α): band gap 1.2 eV.", "Measured on In2Se3 (phase not stated): cohesive energy 3.05 eV per atom (heats of formation).", "Measured on In2Se3 (hexagonal): density 5.8 g/cm³ (298 K).", "Measured on In2Se3 (orthorhombic): density 5.67 g/cm³.", "Measured on In2Se3 (hexagonal): formation enthalpy -343 kJ/mol.", "Measured on In2Se3 (R3m): formation enthalpy -275.8 kJ/mol, or -0.5717 eV/atom (recommended value from an assessment of experiments).", "Measured on In2Se3 (hexagonal): formation enthalpy -326 kJ/mol.", "Measured on In2Se3 (R-3m): volume 27.85 Å³/atom (diffraction)."], "structure": {"cell": {"a": 6.906, "c": 18.523}, "sites": [["In", "12c", 0, 0, 0.1454], ["Se", "18e", 0.2989, 0, 0.25]], "relaxed_in": "r²SCAN+rVV10", "before_relaxation": {"source": "a calculated one from the Open Quantum Materials Database", "space_group": "R-3c", "cell": {"a": 6.988, "c": 18.731}, "sites": [["In", "12c", 0, 0, 0.1455], ["Se", "18e", 0.2986, 0, 0.25]]}}, "notes_on_the_results": {"notes": ["The states at the Fermi level are averaged over about 0.1 eV. The mesh of k-points doesn't resolve so few, so they and the Sommerfeld coefficient are only rough.", "Through its 6 Se, In shares a face with 1 In, edges with 3 In, and corners with 9 In (In–Se–In 118 to 132°).", "The crystal lies 23 meV per atom above another structure of this formula, one built by analogy with a form of In₂S₃, in space group I4_1/amd. That structure has a formation energy of −0.674 eV per atom and 27.2 Å³ per atom, and is listed with 40 atoms in its primitive cell. On its own mesh of k-points, that structure's gap is 0.7 eV in r²SCAN+rVV10 (a full calculation, which looks between those k-points, may find it up to 1 eV narrower, or closed).", "Another structure of this formula, a measured one (COD 2106380) in space group P6_1, lies 18 meV per atom below the crystal.", "The relaxed crystal is itself among the listed phases, one built by analogy with a form of In₂S₃.", "No moments survive from a start with parallel spins.", "It has no gap, as the valence and conduction bands overlap, by at least 0.14 eV.", "Its bands, in r²SCAN+rVV10, touch or overlap only slightly, and that functional can close a real gap."], "on_the_method": {"known_error": "On compounds with a large volume per atom in our tests, it missed measured formation enthalpies by 0.06 eV per atom and volumes by 1.7% on average. Its competing phases and elements may have used any of our builds. Put on one zero, their energies agreed within 0.13 meV per atom in nine of ten, but about one magnetic run in fifty ended in another state."}}, "run_times": {"relaxation_and_ground_state": ["The learned potential PET-MAD, first guess at the structure, which DFT may not use (10 atoms): 14 s on 4 vCPUs (AMD EPYC).", "r²SCAN+rVV10 single point, 4 runs (10 atoms): from 8 s (5×5×5 k-mesh, light settings) to 17 s (50 k-points, spin-polarised) on 4 vCPUs (AMD EPYC), summing to 57 s.", "r²SCAN+rVV10 relaxation (10 atoms, 196 k-points, 5 steps): 9 s on 16 vCPUs (AMD EPYC).", "r²SCAN+rVV10 single point with band energies, 2 runs (10 atoms, 6×6×6 k-mesh): 12 s (bands at 111 k-points) and 15 s (bands at 361 k-points) on 16 vCPUs (AMD EPYC).", "r²SCAN+rVV10 single point with band energies, 2 runs (10 atoms, 6×6×6 k-mesh): 13 s (bands at 15 k-points) and 14 s (bands at 18 k-points) on 4 vCPUs (AMD EPYC).", "Together these used 16 vCPU-minutes."]}}